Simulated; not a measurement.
{"formula": "La2Zr2O7", "space_group": "C2/m", "property": "phonon spectrum", "method": {"name": "harmonic phonons by finite displacements in r²SCAN", "program": "The DFT code for the forces and phonopy 4.13 for the interpolation, with our own scripts for the force constants and sums", "known_error": "In our tests of r²SCAN on insulators without moments, the highest optical frequency at Γ, without any longitudinal shift, was typically 1.3% from the measured one (91 crystals) and the entropy at 298 K 1.2% (62), with nine in ten within about 6 and 4%, but one soft polar mode was 30% too low."}, "notes": ["The force constants are from frozen waves at 6 distinct wavevectors, on a superlattice that is at least 11 Å across.", "The LO–TO splitting is from Born charges and ε∞ found by perturbation theory with r²SCAN.", "The optical frequencies at Γ are without the shift of the longitudinal modes.", "The sums over the modes are given whether or not the crystal survives to each temperature, and leave out anharmonicity and thermal expansion.", "An instability between the calculated wavevectors could be missed, as could a weak one to a uniform strain.", "The Debye temperature is that of a Debye spectrum with the same mean frequency, and can lie far from the usual one, which rests on the sound waves.", "Wavevectors q are in the reciprocal axes of the conventional cell. After ≡ comes the shortest equivalent one.", "The remaining notes are on the crystal's structure and ground state.", "The gap in r²SCAN is typically 20 to 30% too narrow, by our tests."], "caution": "Some of these results are doubtful; see the notes after them.", "values": {"has_imaginary_modes": false, "highest_frequency_cm-1": 832, "optical_frequencies_at_gamma_cm-1": [85, 103, 122, 132, 138, 139, 161, 168, 205, 210, 224, 226, 255, 268, 268, 271, 292, 316, 321, 354, 354, 423, 481, 500, 551, 559, 570, 578, 721, 776], "highest_longitudinal_frequency_at_gamma_cm-1": 832, "frequencies_at_zone_boundary_cm-1": {"q = (1/2, 1/2, 0)": [28, 80, 82, 97, 105, 123, 131, 141, 147, 167, 173, 196, 208, 217, 237, 252, 266, 276, 286, 291, 315, 335, 375, 377, 414, 466, 522, 546, 564, 612, 672, 710, 822], "q = (1, 0, 1/2) ≡ (0, 1, 1/2)": [34, 71, 87, 100, 102, 102, 120, 128, 146, 148, 164, 201, 209, 227, 236, 245, 250, 270, 303, 311, 333, 339, 381, 399, 424, 432, 527, 534, 546, 601, 683, 709, 784], "q = (0, 0, 1/2)": [57, 63, 80, 89, 96, 120, 120, 137, 165, 175, 185, 193, 213, 221, 237, 244, 250, 257, 274, 281, 318, 326, 383, 388, 415, 453, 533, 549, 570, 582, 708, 726, 780], "q = (1, 0, 0) ≡ (0, 1, 0)": [63, 82, 97, 99, 108, 111, 131, 146, 162, 162, 177, 185, 216, 225, 228, 251, 252, 263, 271, 274, 357, 360, 361, 370, 400, 439, 507, 542, 573, 609, 709, 726, 782], "q = (1/2, 1/2, 1/2)": [68, 69, 82, 101, 114, 119, 121, 137, 154, 157, 174, 193, 201, 217, 237, 248, 267, 279, 285, 310, 316, 330, 390, 403, 405, 429, 525, 532, 553, 632, 670, 704, 805]}, "dispersion_cm-1": {"(ζ, 0, 0)": {"ζ = 0": [0, 0, 0, 85, 103, 122, 132, 139, 144, 161, 168, 205, 212, 224, 231, 255, 268, 271, 292, 301, 316, 321, 354, 423, 437, 481, 539, 551, 570, 578, 635, 721, 830], "ζ = 1/2*": [66, 70, 81, 94, 100, 114, 130, 139, 151, 156, 171, 200, 217, 218, 236, 252, 271, 278, 283, 292, 313, 336, 364, 396, 438, 443, 522, 544, 564, 623, 654, 714, 823], "ζ = 1": [63, 82, 97, 99, 108, 111, 131, 146, 162, 162, 177, 185, 216, 225, 228, 251, 252, 263, 271, 274, 357, 360, 361, 370, 400, 439, 507, 542, 573, 609, 709, 726, 782]}, "(0, ζ, 0)": {"ζ = 0": [0, 0, 0, 85, 103, 122, 132, 138, 152, 163, 168, 205, 210, 226, 241, 255, 268, 268, 271, 292, 321, 335, 354, 354, 423, 500, 507, 551, 559, 578, 721, 737, 776], "ζ = 1/2*": [26, 45, 68, 105, 108, 120, 126, 142, 162, 165, 175, 190, 213, 225, 233, 244, 258, 266, 277, 284, 332, 348, 354, 363, 418, 466, 503, 551, 576, 587, 715, 732, 780], "ζ = 1": [63, 82, 97, 99, 108, 111, 131, 146, 162, 162, 177, 185, 216, 225, 228, 251, 252, 263, 271, 274, 357, 360, 361, 370, 400, 439, 507, 542, 573, 609, 709, 726, 782]}, "(0, 0, ζ)": {"ζ = 0": [0, 0, 0, 85, 103, 126, 132, 139, 141, 161, 168, 205, 218, 224, 255, 257, 268, 269, 271, 292, 316, 321, 354, 355, 423, 481, 539, 551, 570, 578, 719, 721, 776], "ζ = 1/4*": [33, 44, 70, 77, 100, 114, 134, 143, 152, 158, 182, 199, 220, 228, 238, 253, 254, 257, 282, 283, 319, 322, 367, 370, 420, 470, 536, 551, 569, 580, 712, 725, 778], "ζ = 1/2": [57, 63, 80, 89, 96, 120, 120, 137, 165, 175, 185, 193, 213, 221, 237, 244, 250, 257, 274, 281, 318, 326, 383, 388, 415, 453, 533, 549, 570, 582, 708, 726, 780]}}, "density_of_states": {"bin_width_cm-1": 50, "percent_of_modes": [2, 10, 14, 10, 12, 11, 8, 6, 5, 2, 6, 4, 2, 2, 4, 1, 2]}, "mean_frequency_cm-1": 309, "mean_frequency_by_element_cm-1": {"La": 141, "Zr": 240, "O": 377}, "debye_temperature_of_the_mean_frequency_K": 593, "widest_gap_cm-1": 39, "branch_groups": [{"branches": 32, "range_cm-1": [0, 737], "kinetic_energy_percent": {"O": 63, "La": 19, "Zr": 19}}, {"branches": 1, "range_cm-1": [776, 832], "kinetic_energy_percent": {"O": 97}}], "zero_point_energy_meV_per_atom": 57.5, "vibrational_free_energy_meV_per_atom": {"50 K": 57, "100 K": 55, "200 K": 43, "298 K": 22, "600 K": -78, "1000 K": -267}, "vibrational_entropy_J_per_K_mol_atoms": {"50 K": 2.1, "100 K": 6.9, "200 K": 16.1, "298 K": 23.6, "600 K": 39.0, "1000 K": 51.2}, "isochoric_heat_capacity_J_per_K_mol_atoms": {"50 K": 4.1, "100 K": 9.9, "200 K": 16.8, "298 K": 20.2, "600 K": 23.5, "1000 K": 24.4}, "isochoric_specific_heat_at_298_K_J_per_g_K": 0.387, "mean_on_site_force_constant_N_per_m": {"La": 209, "Zr": 446, "O": 172}, "rms_displacement_along_one_axis_at_298_K_Å": null, "rms_displacement_along_one_axis_at_0_K_Å": null, "rms_displacement_by_axis_at_298_K_Å": null}, "structure": {"cell": {"a": 7.189, "b": 10.04, "c": 5.651, "beta": 100.51}, "sites": [["La", "4g", 0, 0.3072, 0], ["Zr", "4i", 0.2531, 0, 0.4023], ["O", "2c", 0, 0, 0.5], ["O", "4i", 0.4412, 0, 0.7195], ["O", "8j", 0.2327, 0.1642, 0.2057]], "relaxed_in": "r²SCAN", "starting_structure": "a calculated one from the Alexandria database"}, "ground_state": {"method": "r²SCAN", "program": "dft", "energy_above_hull_meV_per_atom": 156, "magnetic_order": "none"}, "notes_on_the_results": {"notes": ["No mode is imaginary at the wavevectors that were calculated. Between them the interpolation dips to 15i cm⁻¹ in a few modes, which is probably its own error. Calculated directly at q = (1/8, 3/8, 1/8), where it gave 14i, the lowest mode is 26 cm⁻¹.", "The zone's boundary is listed only where a wave doubles the cell. The softest mode there has 56% of its kinetic energy on La, 30% on Zr and 14% on O.", "The displacements are unsettled and may be far off, and the sums at 50 to 200 K are less sure than the rest, since they rest on the longest waves, which the interpolation makes too soft.", "The dispersion's lines are in the reciprocal axes of the conventional cell, and run from Γ up to the wave that doubles the primitive cell. A point with * is interpolated, which is least sure for the lowest branches, and can make a real mode imaginary. At ζ = 0 the longitudinal modes have their shift for that direction. Here the interpolation may well make the lowest modes too soft.", "The remaining notes are on the crystal's structure and ground state.", "The crystal lies 156 meV per atom above another structure of this formula, a measured one (COD 2002248) in space group Fd-3m."]}, "run_times": {"this_property": ["r²SCAN single point, 91 runs: from 11 s (11 atoms, 4×4×4 k-mesh) to 44 s (22 atoms, 32 k-points) on 4 vCPUs (AMD EPYC), summing to 49 min.", "r²SCAN single point, 17 runs (88 atoms, 9 k-points): 41 to 64 s each on 16 vCPUs (AMD EPYC), summing to 15 min.", "r²SCAN DFPT permittivity and Born charges with their ground state (11 atoms, 48 k-points, further k-points of its own for the field's response): 9 s on 16 vCPUs (AMD EPYC).", "phonopy, phonon spectrum and thermal properties from given force constants (11 atoms): 8 s on 4 vCPUs (Intel Xeon).", "phonopy, phonon density of states from given force constants (11 atoms): 3 s on 4 vCPUs (Intel Xeon).", "phonopy, phonon dispersion from given force constants (11 atoms): 1 s on 4 vCPUs (Intel Xeon).", "Together these used 7.2 vCPU-hours."]}}